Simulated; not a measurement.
{"formula": "CsRb2AlF6", "space_group": "R-3m", "property": "spin–orbit splittings at the band edges", "method": {"name": "r²SCAN with spin–orbit coupling", "program": "dft", "known_error": "In our tests on 11 semiconductors with no atom heavier than tellurium, r²SCAN's split-off energies were typically 5% under the measured ones (in Carrier and Wei, arXiv:cond-mat/0403409), while its gaps are usually too narrow, and its spin splittings have had only one test against measurement (Sakano et al., arXiv:1205.3005)."}, "notes": ["The bands, and so the gap, were made self-consistent with spin–orbit coupling, with no atom moved.", "The crystal has an inversion, which with time reversal keeps every level twofold, so no band's spins are split.", "Coordinates of k are in the reciprocal axes of the conventional cell.", "The remaining notes are on the crystal's structure and ground state.", "The gap of a halide in r²SCAN is typically 25 to 35% too narrow, by our tests."], "structure": {"cell": {"a": 5.981, "c": 19.24}, "sites": [["Cs", "3a", 0, 0, 0], ["Rb", "6c", 0, 0, 0.2168], ["Al", "3b", 0, 0, 0.5], ["F", "18h", 0.1439, 0.8561, 0.5544]], "relaxed_in": "r²SCAN", "starting_structure": "a calculated one from the Alexandria database"}, "values": {"r²SCAN_gap_without_the_coupling_eV": 6.44, "r²SCAN_gap_with_the_coupling_eV": 6.43, "valence_top_at": "zone-boundary point k = (0, 0, 1.5)", "conduction_bottom_at": "Γ", "valence_spin_splitting_meV": 0, "valence_spin_splitting_coefficient_α_eV_Å": 0, "conduction_spin_splitting_meV": 0, "conduction_spin_splitting_coefficient_α_eV_Å": 0}, "ground_state": {"method": "r²SCAN", "program": "dft", "energy_above_hull_meV_per_atom": 39, "magnetic_order": "none"}, "notes_on_the_results": {"notes": ["Without the coupling, neither edge is a threefold level that lies clear of the other bands, so no split-off energy is given."]}, "run_times": {"this_property": ["r²SCAN+SOC single point with band energies (10 atoms, 4×4×4 k-mesh, with a search for the band edges over many further k-points): 13 s on 16 vCPUs (Intel Xeon)."]}}